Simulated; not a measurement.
{"formula": "SnSeS", "space_group": "P6_3mc", "property": "Mössbauer parameters", "of": {"nucleus": "119Sn"}, "method": {"name": "r²SCAN+rVV10", "program": "dft", "known_error": "In our tests its isomer shifts missed 27 measured ones by 0.12 mm/s on average, and its splittings were typically a quarter off, and too large for tin(II)."}, "notes": ["The parameters are for atoms at rest. Velocities are for the γ ray of 23.87 keV. The splitting has the sign of eQVzz, for the excited level's tabulated quadrupole moment Q of −132 mb (Stone, IAEA, INDC(NDS)-0833, 2021).", "The isomer shift is against CaSnO₃ or SnO₂, from the density at the nucleus by a straight line that is fitted to the measured shifts of 27 sites. How well it ranks similar crystals hasn't been tested.", "Spin–orbit coupling is left out, which can move the gradients at and beside Sn. In our tests it moved some heavy elements' by next to nothing, and Bi's in Bi₂Se₃ by over half.", "The remaining notes are on the crystal's structure and ground state.", "With spin–orbit coupling a gap in r²SCAN+rVV10 is usually too narrow, so it needn't be nearer the real one than the gap without."], "caution": "The crystal's structure or ground state is in some doubt; see the notes after the results.", "values": {"sites": {"Sn": {"isomer_shift_mm_per_s": 1.23, "quadrupole_splitting_mm_per_s": -0.06, "Vzz_1e21_V_per_m2": 0.68, "asymmetry": 0, "Vzz_axis": "along c"}}}, "structure": {"cell": {"a": 3.745, "c": 12.157}, "sites": [["Sn", "2b", "1/3", "2/3", 0], ["Se", "2a", 0, 0, 0.131], ["S", "2b", "1/3", "2/3", 0.3809]], "relaxed_in": "r²SCAN+rVV10", "starting_structure": "a calculated one from the Open Quantum Materials Database"}, "ground_state": {"method": "r²SCAN+rVV10", "program": "dft", "energy_above_hull_meV_per_atom": 13, "magnetic_order": "none"}, "notes_on_the_results": {"notes": ["By Löwdin's projections, Sn's valence shell holds 1.22 s and 2.04 p electrons, of which the p orbital along the axis of Vzz holds 0.67 electrons, and the two across it 0.68 each on average. These counts move charge from anions to cations, so they compare only between sites with like neighbours, and to about 0.03 electron. In our tests an imbalance of under 0.2 electron followed the gradient poorly. In a few test crystals an s electron was worth about +3.6 mm/s of shift, and a p electron −0.4.", "The remaining notes are on the crystal's structure and ground state.", "Another structure of this formula, one from OQMD in space group Pmn2_1, lies 8 meV per atom below the crystal.", "At its size, the gap in r²SCAN+rVV10 is typically 20 to 40% too narrow, by our tests, and can be under half the real one."]}, "run_times": {"this_property": ["r²SCAN+rVV10 single point with electric field gradients (6 atoms, 300 k-points): 10 s on 4 vCPUs (Intel Xeon).", "r²SCAN+rVV10 single point (6 atoms, 300 k-points): 15 s on 4 vCPUs (Intel Xeon).", "Together these used 1.7 vCPU-minutes."]}}